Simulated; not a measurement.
{"formula": "CaLaMg2Au4", "space_group": "R-3m", "property": "plasma frequency and Fermi velocity", "method": {"name": "r²SCAN", "program": "The DFT code and BoltzTraP2 26.3.1", "known_error": "In our tests on 28 metals, its plasma frequencies missed the measured ones by 13% in the median and were mostly too high, most of all in the magnets Fe and FeSn, at 1.7 and 2.6 times the measured."}, "notes": ["BoltzTraP2 interpolated the bands from 2317 irreducible k-points. The sums over the Fermi surface are at 300 K, without spin–orbit coupling. The plasma frequency is Drude's, unscreened. All electrons are taken to have one mean free path λ, which isn't calculated. Correlations that make electrons heavier are left out."], "structure": {"cell": {"a": 4.688, "c": 28.571}, "sites": [["Ca", "3a", 0, 0, 0], ["La", "3b", 0, 0, 0.5], ["Mg", "6c", 0, 0, 0.2549], ["Au", "6c", 0, 0, 0.1058], ["Au", "6c", 0, 0, 0.3901]], "relaxed_in": "r²SCAN", "starting_structure": "a calculated one from the Alexandria database"}, "values": {"plasma_frequency_eV": 4.65, "rms_fermi_velocity_1e5_m_per_s": 6.09, "resistivity_times_mean_free_path_1e-16_ohm_m2": 15.1, "lowest_plasma_frequency_eV": 3.54, "highest_plasma_frequency_eV": 5.11, "resistivity_times_mean_free_path_along_best_axis_1e-16_ohm_m2": 12.9, "resistivity_times_mean_free_path_along_worst_axis_1e-16_ohm_m2": 22.8}, "ground_state": {"method": "r²SCAN", "program": "dft", "energy_above_hull_meV_per_atom": 22, "magnetic_order": "none"}, "notes_on_the_results": {"notes": ["The plasma frequency is 5.11 eV in the ab plane and 3.54 along c, with a root mean square of 4.65. On their own k-mesh, these sums have 0.51 states per eV and atom at the Fermi level.", "The resistivity times λ is 12.9 × 10⁻¹⁶ Ω m² in the ab plane and 22.8 along c, with a harmonic mean of 15.1."]}, "run_times": {"this_property": ["r²SCAN single point with band energies (8 atoms, 338 k-points, bands at 50 k-points): 19 s on 4 vCPUs (AMD EPYC).", "r²SCAN single point with band energies, 9 runs (8 atoms, 338 k-points): from 11 s (bands at 144 k-points) to 34 s (bands at 1,158 k-points) on 16 vCPUs (AMD EPYC), summing to 3.1 min.", "BoltzTraP2, band interpolation and Boltzmann transport, 5 runs (8 atoms, 6 bands): from 9 s (50 irreducible k-points) to 48 s (2,317 irreducible k-points) on 4 vCPUs (AMD EPYC), summing to 90 s.", "Together these used 57 vCPU-minutes."]}}